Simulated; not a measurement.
{"material": "NiZn on AlN(10-10)", "family": "contacts to nitride semiconductors", "design": {"semiconductor": "AlN", "face": "(10-10)", "contact": "NiZn"}, "name": "NiZn on AlN(10-10)", "semiconductor": "AlN", "semiconductor_face": "(10-10)", "contact": "NiZn", "contact_structure": "relaxed from COD 1538139", "contact_space_group": "P4/mmm", "spin": "none, so any magnetic order is left out", "terminating_element": null, "segregated_element": null, "method": "Periodic cells of alternating semiconductor and contact, each with two interfaces and its own orientation of the contact, which takes the strain. The learned potential PET-MAD chose each cell's endings and arrangement. Our DFT code then relaxed all but the semiconductor's middle in r²SCAN (PAW, 480 eV). A barrier joins r²SCAN's Fermi level to the bulk's HSE06 band edges through the electrostatic potential in that middle, with spin–orbit coupling in the valence edge. It and the interface energy are means of the cell's two interfaces. The interface energy is against the bulk semiconductor and the strained contact, whose strain energy is the learned potential's, at the chemical potentials given, which are in the middle of any range that is left free, and against the pure element for any added atoms. That with no reservoir has each cell at the potentials that favour it least, of those that the two crystals allow. A relaxation has settled once its forces are under 0.12 eV/Å and the next step promises under 0.03 eV, or once they are under 0.35 eV/Å and two steps have gained under 0.03 eV.", "check_against_measurements": {"summary": "This method failed its comparison with measurements on such contacts. Against published electron barriers of 13 contacts on GaN and AlN, it was 1.16 eV off (root mean square), though studies of n-type and p-type layers differ by more than that among themselves. Within one study, the difference between two contacts was 1.00 eV off, which is worse than the 0.42 eV of predicting none. AlGaN₂, BN, most compounds and interface energies are unchecked. That comparison came before the search was made to favour stoichiometric faces, and a rerun of most of its cases was still worse than predicting none. The calculated gaps of GaN and AlN are 3.15 and 5.61 eV, against a measured 3.43 (Liu et al., MRS Proceedings) and 6.02 (Physical Review B 82, 075208, 2010). So these values are this method's, and aren't known to be a real contact's.", "properties": {}}, "notes": ["every interface is clean and at 0 K; the search lets the outer 3 to 4 Å of each crystal mix, which for a reactive metal can take up most or all of the contact, as that may be only 11 Å thick", "the search is short and can miss the lowest arrangement, and the barriers have no image lowering or band bending", "the k-mesh is shifted to leave out the zone's centre, so states at a band's very edge aren't sampled; a negative barrier means that the Fermi level lies in the band, and its size is rough", "VASP supplied the band edges' small steps from the k-mesh to the true extrema, and the spin–orbit shift", "in choosing the cells, any more or less N than a stoichiometric face has was priced at whichever end of the semiconductor's range of chemical potentials favours it least"], "electron_barrier_eV": 2.9, "hole_barrier_eV": 2.7, "hse06_band_gap_eV": 5.61, "interface_energy_J_per_m2": 2.35, "interface_energy_with_no_reservoir_J_per_m2": 2.54, "values_are": "means over the cells", "cells_without_a_result": 0, "barrier_standard_error_eV": 0.14, "barrier_standard_error_is": "from the 0.27 eV by which such a contact's cells usually scatter", "chemical_potentials_against_the_elements_eV": {"Al": -1.63, "N": -1.63, "Ni": -0.25, "Zn": -0.25}, "cells": [{"contact_face": "(110)", "contact_strains_percent": [2.4, -0.8], "area_angstrom2": 61.8, "formula": "Al72N72Ni32Zn36", "electron_barrier_eV": 3.05, "hole_barrier_eV": 2.56, "interface_energy_J_per_m2": 2.33, "k_mesh": [6, 2, 1], "largest_force_eV_per_angstrom": 0.071, "relaxation_settled": true, "thickest_mixed_layer_angstrom": 0.0, "contact_atoms": 68, "contact_atoms_over_3.6_angstrom_from_the_semiconductors": 50, "structure_from_the_learned_potential": {"lattice_angstrom": [[0.0, 4.974, 0.0], [-12.424, 0.0, 0.0], [3.645, 1.535, 38.004]], "species": ["Zn", "Zn", "Ni", "Ni", "Zn", "Zn", "Ni", "Ni", "Zn", "Ni", "Ni", "Ni", "Ni", "Zn", "Ni", "Zn", "Zn", "Zn", "Zn", "N", "N", "Al", "Al", "Al", "N", "N", "Al", "Al", "N", "Al", "Al", "N", "N", "N", "Al", "N", "Al", "N", "N", "Al", "Al", "Al", "N", "N", "N", "Al", "N", "N", "Al", "Al", "Al", "Al", "N", "Al", "N", "Al", "N", "Al", "N", "Al", "N", "Al", "N", "Al", "N", "Al", "N", "Al", "N", "Al", "N", "Al", "N", "Al", "N", "Al", "N", "Al", "N", "Al", "N", "Al", "N", "Al", "N", "Al", "N", "Al", "N", "Al", "N", "Al", "N", "Al", "N", "Al", "N", "Al", "N", "Al", "N", "Al", "N", "Al", "N", "Al", "N", "Al", "N", "Al", "N", "Al", "N", "Al", "N", "Al", "N", "Al", "N", "Al", "N", "Al", "N", "Al", "N", "Al", "N", "Al", "N", "Al", "N", "Al", "Al", "N", "Al", "N", "Al", "N", "N", "Al", "N", "Al", "Al", "N", "Al", "N", "N", "N", "Al", "N", "N", "Al", "Al", "N", "Al", "Al", "N", "N", "Al", "Al", "Al", "N", "N", "Zn", "Zn", "Zn", "Zn", "Ni", "Ni", "Zn", "Ni", "Zn", "Ni", "Zn", "Ni", "Zn", "Zn", "Ni", "Ni", "Ni", "Zn", "Zn", "Ni", "Zn", "Ni", "Zn", "Ni", "Zn", "Ni", "Zn", "Ni", "Zn", "Ni", "Zn", "Ni", "Zn", "Ni", "Zn", "Ni", "Zn", "Ni", "Zn", "Ni", "Zn", "Ni", "Zn", "Ni", "Zn", "Ni", "Zn", "Ni", "Zn"], "cartesian_positions_angstrom": [[-11.323, 0.103, -15.312], [-3.801, 1.117, -15.217], [-8.924, 4.55, -15.269], [-6.318, 1.589, -15.225], [-6.479, 4.039, -15.191], [-8.806, 2.095, -15.187], [-1.232, 0.727, -15.136], [-11.28, 2.609, -15.127], [-1.448, 3.173, -15.07], [-4.056, 3.536, -15.039], [-2.653, 4.793, -13.513], [-5.16, 0.221, -13.459], [-10.092, 0.857, -13.46], [-7.652, 0.582, -13.409], [-0.061, 4.3, -13.381], [-9.874, 3.344, -13.168], [-0.037, 1.817, -13.103], [-5.845, 2.656, -13.061], [-3.123, 2.262, -13.014], [-0.018, 3.061, -11.301], [-9.344, 3.122, -11.207], [-9.342, 4.995, -11.182], [-3.123, 4.938, -11.172], [-6.158, 4.964, -11.176], [-3.102, 3.06, -11.176], [-6.184, 3.102, -11.16], [-0.014, 4.939, -11.126], [-7.775, 2.519, -10.376], [-7.753, 0.618, -10.368], [-10.88, 2.502, -10.356], [-1.55, 2.483, -10.33], [-1.562, 0.59, -10.295], [-10.89, 0.612, -10.298], [-4.641, 0.603, -10.275], [-4.65, 2.489, -10.281], [-7.77, 3.087, -8.557], [-7.763, 4.984, -8.527], [-10.884, 3.084, -8.548], [-1.546, 3.079, -8.532], [-10.873, 4.979, -8.493], [-1.556, 4.974, -8.486], [-4.656, 4.975, -8.476], [-4.654, 3.084, -8.5], [-9.313, 0.602, -7.635], [-6.222, 0.601, -7.627], [-9.32, 2.504, -7.64], [-12.424, 0.597, -7.616], [-3.103, 0.598, -7.608], [-6.224, 2.502, -7.625], [-12.422, 2.495, -7.621], [-3.099, 2.495, -7.612], [-6.215, 0.014, -5.823], [-6.215, 3.088, -5.834], [-3.105, 0.011, -5.813], [-3.103, 3.088, -5.827], [0.0, 0.011, -5.817], [0.0, 3.087, -5.833], [-9.315, 0.014, -5.827], [-9.319, 3.087, -5.843], [-7.765, 2.501, -4.931], [-7.765, 0.602, -4.931], [-4.659, 2.501, -4.931], [-4.659, 0.602, -4.931], [-1.553, 2.501, -4.931], [-1.553, 0.602, -4.931], [-10.871, 2.501, -4.931], [-10.871, 0.602, -4.931], [-4.659, 0.014, -3.138], [-4.659, 3.089, -3.138], [-1.553, 0.014, -3.138], [-1.553, 3.089, -3.138], [-10.871, 0.014, -3.138], [-10.871, 3.089, -3.138], [-7.765, 0.014, -3.138], [-7.765, 3.089, -3.138], [-6.212, 2.501, -2.242], [-6.212, 0.602, -2.242], [-3.106, 2.501, -2.242], [-3.106, 0.602, -2.242], [0.0, 2.501, -2.242], [0.0, 0.602, -2.242], [-9.318, 2.501, -2.242], [-9.318, 0.602, -2.242], [-3.106, 0.014, -0.448], [-3.106, 3.089, -0.448], [0.0, 0.014, -0.448], [0.0, 3.089, -0.448], [-9.318, 0.014, -0.448], [-9.318, 3.089, -0.448], [-6.212, 0.014, -0.448], [-6.212, 3.089, -0.448], [-4.659, 2.501, 0.448], [-4.659, 0.602, 0.448], [-1.553, 2.501, 0.448], [-1.553, 0.602, 0.448], [-10.871, 2.501, 0.448], [-10.871, 0.602, 0.448], [-7.765, 2.501, 0.448], [-7.765, 0.602, 0.448], [-1.553, 0.014, 2.242], [-1.553, 3.089, 2.242], [-10.871, 0.014, 2.242], [-10.871, 3.089, 2.242], [-7.765, 0.014, 2.242], [-7.765, 3.089, 2.242], [-4.659, 0.014, 2.242], [-4.659, 3.089, 2.242], [-3.106, 2.501, 3.138], [-3.106, 0.602, 3.138], [0.0, 2.501, 3.138], [0.0, 0.602, 3.138], [-9.318, 2.501, 3.138], [-9.318, 0.602, 3.138], [-6.212, 2.501, 3.138], [-6.212, 0.602, 3.138], [0.0, 0.014, 4.931], [0.0, 3.089, 4.931], [-9.318, 0.014, 4.931], [-9.318, 3.089, 4.931], [-6.212, 0.014, 4.931], [-6.212, 3.089, 4.931], [-3.106, 0.014, 4.931], [-3.106, 3.089, 4.931], [-1.553, 2.5, 5.824], [-1.553, 0.6, 5.839], [-10.869, 2.502, 5.83], [-10.873, 0.602, 5.844], [-7.77, 2.5, 5.815], [-7.768, 0.604, 5.826], [-4.655, 2.499, 5.812], [-4.654, 0.602, 5.828], [-7.78, 4.99, 7.612], [-4.643, 4.985, 7.614], [-4.645, 3.087, 7.608], [-1.547, 4.985, 7.632], [-7.779, 3.092, 7.61], [-10.874, 4.993, 7.642], [-1.552, 3.085, 7.628], [-10.867, 3.091, 7.638], [-6.215, 2.491, 8.445], [-6.209, 0.603, 8.478], [-3.105, 2.49, 8.504], [-12.421, 2.497, 8.507], [-9.321, 0.605, 8.548], [-9.313, 2.502, 8.526], [-3.093, 0.592, 8.552], [-0.009, 0.601, 8.559], [-6.212, 3.104, 10.226], [-6.213, 4.982, 10.253], [-0.011, 3.101, 10.314], [-3.119, 3.075, 10.333], [-3.093, 4.973, 10.359], [-9.321, 5.01, 10.364], [-9.293, 3.112, 10.362], [-12.419, 4.993, 10.372], [-4.73, 2.459, 11.128], [-7.735, 0.629, 11.148], [-4.668, 0.589, 11.144], [-1.555, 2.454, 11.158], [-7.695, 2.492, 11.174], [-10.874, 2.518, 11.195], [-10.876, 0.641, 11.211], [-1.552, 0.571, 11.335], [-4.874, 4.928, 13.01], [-7.473, 0.203, 13.053], [-1.417, 4.321, 13.157], [-11.281, 0.866, 13.198], [-1.417, 1.836, 13.427], [-6.443, 2.805, 13.434], [-9.008, 3.045, 13.464], [-11.463, 3.354, 13.503], [-3.887, 2.428, 13.533], [-5.289, 1.176, 15.156], [-2.745, 0.686, 15.171], [-0.211, 0.128, 15.177], [-10.156, 4.588, 15.216], [-7.743, 1.617, 15.221], [-7.665, 4.134, 15.269], [-2.553, 3.22, 15.302], [-10.256, 2.059, 15.299], [-5.155, 3.72, 15.303], [-0.232, 2.589, 15.367], [-11.394, 3.599, 17.181], [-11.444, 1.094, 17.182], [-8.943, 0.61, 17.13], [-8.946, 3.094, 17.122], [-3.878, 4.663, 17.144], [-3.972, 2.159, 17.078], [-1.504, 1.66, 17.195], [-1.399, 4.186, 17.19], [-6.466, 2.652, 17.109], [-6.418, 0.183, 17.13], [-10.178, 2.124, 19.066], [-10.161, 4.616, 19.038], [-7.69, 4.119, 18.978], [-7.693, 1.635, 19.012], [-2.717, 3.141, 19.018], [-2.7, 0.659, 19.064], [-0.198, 0.162, 19.11], [-0.223, 2.64, 19.084], [-5.181, 1.158, 19.013], [-5.194, 3.638, 18.98], [-8.97, 0.658, 20.908], [-8.878, 3.181, 20.922], [-6.411, 2.632, 20.868], [-6.478, 0.122, 20.868], [-1.477, 1.63, 20.958], [-1.461, 4.124, 20.932], [-11.347, 3.653, 20.953], [-11.417, 1.152, 21.041], [-3.986, 4.61, 20.888], [-3.95, 2.136, 20.917]]}, "structure_relaxed_in_r2scan": {"lattice_angstrom": [[0.0, 4.974, 0.0], [-12.424, 0.0, 0.0], [3.621, 1.467, 38.031]], "species": ["Zn", "Zn", "Ni", "Ni", "Zn", "Zn", "Ni", "Ni", "Zn", "Ni", "Ni", "Ni", "Ni", "Zn", "Ni", "Zn", "Zn", "Zn", "Zn", "N", "N", "Al", "Al", "Al", "N", "N", "Al", "Al", "N", "Al", "Al", "N", "N", "N", "Al", "N", "Al", "N", "N", "Al", "Al", "Al", "N", "N", "N", "Al", "N", "N", "Al", "Al", "Al", "Al", "N", "Al", "N", "Al", "N", "Al", "N", "Al", "N", "Al", "N", "Al", "N", "Al", "N", "Al", "N", "Al", "N", "Al", "N", "Al", "N", "Al", "N", "Al", "N", "Al", "N", "Al", "N", "Al", "N", "Al", "N", "Al", "N", "Al", "N", "Al", "N", "Al", "N", "Al", "N", "Al", "N", "Al", "N", "Al", "N", "Al", "N", "Al", "N", "Al", "N", "Al", "N", "Al", "N", "Al", "N", "Al", "N", "Al", "N", "Al", "N", "Al", "N", "Al", "N", "Al", "N", "Al", "N", "Al", "N", "Al", "Al", "N", "Al", "N", "Al", "N", "N", "Al", "N", "Al", "Al", "N", "Al", "N", "N", "N", "Al", "N", "N", "Al", "Al", "N", "Al", "Al", "N", "N", "Al", "Al", "Al", "N", "N", "Zn", "Zn", "Zn", "Zn", "Ni", "Ni", "Zn", "Ni", "Zn", "Ni", "Zn", "Ni", "Zn", "Zn", "Ni", "Ni", "Ni", "Zn", "Zn", "Ni", "Zn", "Ni", "Zn", "Ni", "Zn", "Ni", "Zn", "Ni", "Zn", "Ni", "Zn", "Ni", "Zn", "Ni", "Zn", "Ni", "Zn", "Ni", "Zn", "Ni", "Zn", "Ni", "Zn", "Ni", "Zn", "Ni", "Zn", "Ni", "Zn"], "cartesian_positions_angstrom": [[-11.303, 0.113, -15.32], [-3.773, 1.233, -15.22], [-8.895, 4.576, -15.261], [-6.292, 1.657, -15.229], [-6.443, 4.097, -15.206], [-8.792, 2.132, -15.201], [-1.198, 0.78, -15.177], [-11.263, 2.619, -15.139], [-1.425, 3.224, -15.06], [-4.012, 3.65, -15.032], [-2.61, 4.945, -13.531], [-5.14, 0.299, -13.48], [-10.045, 0.843, -13.479], [-7.612, 0.623, -13.429], [-0.019, 4.307, -13.386], [-9.894, 3.323, -13.162], [-0.018, 1.822, -13.118], [-5.802, 2.743, -13.074], [-3.102, 2.425, -13.02], [-0.018, 3.067, -11.282], [-9.351, 3.143, -11.19], [-9.349, 5.015, -11.201], [-3.125, 4.94, -11.203], [-6.158, 4.973, -11.196], [-3.108, 3.061, -11.131], [-6.187, 3.11, -11.156], [-0.015, 4.95, -11.132], [-7.78, 2.526, -10.387], [-7.757, 0.625, -10.361], [-10.884, 2.511, -10.353], [-1.551, 2.482, -10.331], [-1.565, 0.589, -10.29], [-10.892, 0.622, -10.282], [-4.644, 0.602, -10.273], [-4.657, 2.487, -10.284], [-7.771, 3.09, -8.552], [-7.765, 4.987, -8.544], [-10.884, 3.09, -8.532], [-1.545, 3.078, -8.519], [-10.873, 4.984, -8.5], [-1.559, 4.973, -8.499], [-4.658, 4.974, -8.493], [-4.659, 3.083, -8.49], [-9.312, 0.603, -7.631], [-6.223, 0.6, -7.626], [-9.32, 2.505, -7.646], [-12.427, 0.597, -7.611], [-3.106, 0.595, -7.606], [-6.226, 2.5, -7.632], [-12.423, 2.496, -7.623], [-3.101, 2.493, -7.619], [-6.215, 0.012, -5.831], [-6.215, 3.087, -5.83], [-3.106, 0.01, -5.82], [-3.104, 3.086, -5.823], [-0.001, 0.011, -5.823], [0.0, 3.087, -5.826], [-9.315, 0.014, -5.834], [-9.318, 3.087, -5.838], [-7.765, 2.501, -4.931], [-7.765, 0.602, -4.931], [-4.659, 2.501, -4.931], [-4.659, 0.602, -4.931], [-1.553, 2.501, -4.931], [-1.553, 0.602, -4.931], [-10.871, 2.501, -4.931], [-10.871, 0.602, -4.931], [-4.659, 0.014, -3.138], [-4.659, 3.089, -3.138], [-1.553, 0.014, -3.138], [-1.553, 3.089, -3.138], [-10.871, 0.014, -3.138], [-10.871, 3.089, -3.138], [-7.765, 0.014, -3.138], [-7.765, 3.089, -3.138], [-6.212, 2.501, -2.242], [-6.212, 0.602, -2.242], [-3.106, 2.501, -2.242], [-3.106, 0.602, -2.242], [0.0, 2.501, -2.242], [0.0, 0.602, -2.242], [-9.318, 2.501, -2.242], [-9.318, 0.602, -2.242], [-3.106, 0.014, -0.448], [-3.106, 3.089, -0.448], [0.0, 0.014, -0.448], [0.0, 3.089, -0.448], [-9.318, 0.014, -0.448], [-9.318, 3.089, -0.448], [-6.212, 0.014, -0.448], [-6.212, 3.089, -0.448], [-4.659, 2.501, 0.448], [-4.659, 0.602, 0.448], [-1.553, 2.501, 0.448], [-1.553, 0.602, 0.448], [-10.871, 2.501, 0.448], [-10.871, 0.602, 0.448], [-7.765, 2.501, 0.448], [-7.765, 0.602, 0.448], [-1.553, 0.014, 2.242], [-1.553, 3.089, 2.242], [-10.871, 0.014, 2.242], [-10.871, 3.089, 2.242], [-7.765, 0.014, 2.242], [-7.765, 3.089, 2.242], [-4.659, 0.014, 2.242], [-4.659, 3.089, 2.242], [-3.106, 2.501, 3.138], [-3.106, 0.602, 3.138], [0.0, 2.501, 3.138], [0.0, 0.602, 3.138], [-9.318, 2.501, 3.138], [-9.318, 0.602, 3.138], [-6.212, 2.501, 3.138], [-6.212, 0.602, 3.138], [0.0, 0.014, 4.931], [0.0, 3.089, 4.931], [-9.318, 0.014, 4.931], [-9.318, 3.089, 4.931], [-6.212, 0.014, 4.931], [-6.212, 3.089, 4.931], [-3.106, 0.014, 4.931], [-3.106, 3.089, 4.931], [-1.553, 2.5, 5.828], [-1.553, 0.602, 5.832], [-10.868, 2.503, 5.835], [-10.872, 0.602, 5.839], [-7.77, 2.5, 5.823], [-7.768, 0.603, 5.824], [-4.655, 2.499, 5.819], [-4.655, 0.602, 5.825], [-7.78, 4.992, 7.622], [-4.646, 4.987, 7.622], [-4.648, 3.088, 7.606], [-1.549, 4.989, 7.633], [-7.781, 3.093, 7.61], [-10.873, 4.997, 7.646], [-1.553, 3.09, 7.621], [-10.865, 3.095, 7.631], [-6.217, 2.496, 8.461], [-6.211, 0.607, 8.479], [-3.105, 2.496, 8.511], [-12.421, 2.504, 8.51], [-9.32, 0.609, 8.544], [-9.316, 2.506, 8.541], [-3.094, 0.598, 8.541], [-0.01, 0.609, 8.543], [-6.214, 3.109, 10.225], [-6.216, 4.99, 10.269], [-0.01, 3.118, 10.29], [-3.116, 3.087, 10.316], [-3.094, 4.987, 10.364], [-9.327, 5.019, 10.377], [-9.301, 3.121, 10.353], [-12.424, 5.009, 10.369], [-4.721, 2.472, 11.138], [-7.739, 0.635, 11.153], [-4.669, 0.601, 11.137], [-1.55, 2.477, 11.156], [-7.7, 2.5, 11.19], [-10.883, 2.54, 11.216], [-10.885, 0.666, 11.191], [-1.554, 0.592, 11.315], [-4.851, 4.898, 13.015], [-7.429, 0.208, 13.068], [-1.391, 4.294, 13.182], [-11.313, 0.834, 13.188], [-1.436, 1.816, 13.408], [-6.449, 2.821, 13.466], [-8.98, 3.046, 13.475], [-11.428, 3.324, 13.517], [-3.924, 2.418, 13.544], [-5.304, 1.168, 15.177], [-2.75, 0.681, 15.162], [-0.203, 0.107, 15.187], [-10.149, 4.587, 15.215], [-7.744, 1.602, 15.22], [-7.652, 4.125, 15.291], [-2.568, 3.216, 15.303], [-10.258, 2.048, 15.276], [-5.141, 3.715, 15.327], [-0.249, 2.564, 15.352], [-11.407, 3.595, 17.168], [-11.433, 1.093, 17.18], [-8.938, 0.597, 17.13], [-8.964, 3.072, 17.125], [-3.865, 4.656, 17.157], [-3.96, 2.146, 17.09], [-1.496, 1.645, 17.205], [-1.402, 4.174, 17.191], [-6.469, 2.63, 17.112], [-6.412, 0.164, 17.149], [-10.183, 2.108, 19.087], [-10.163, 4.6, 19.031], [-7.687, 4.095, 18.981], [-7.696, 1.608, 19.021], [-2.71, 3.135, 19.039], [-2.694, 0.653, 19.086], [-0.193, 0.163, 19.113], [-0.217, 2.642, 19.096], [-5.173, 1.141, 19.025], [-5.189, 3.618, 18.996], [-8.988, 0.632, 20.923], [-8.865, 3.161, 20.925], [-6.416, 2.597, 20.886], [-6.479, 0.09, 20.885], [-1.466, 1.642, 20.986], [-1.448, 4.135, 20.958], [-11.33, 3.661, 20.972], [-11.425, 1.152, 21.064], [-3.986, 4.596, 20.91], [-3.952, 2.12, 20.943]]}}, {"contact_face": "(100)", "contact_strains_percent": [4.9, -2.1], "area_angstrom2": 61.8, "formula": "Al72N72Ni35Zn42", "electron_barrier_eV": 2.81, "hole_barrier_eV": 2.8, "interface_energy_J_per_m2": 2.42, "k_mesh": [4, 4, 1], "largest_force_eV_per_angstrom": 0.098, "relaxation_settled": true, "thickest_mixed_layer_angstrom": 0.0, "contact_atoms": 77, "contact_atoms_over_3.6_angstrom_from_the_semiconductors": 57, "structure_from_the_learned_potential": {"lattice_angstrom": [[-6.212, 0.0, 0.0], [-3.106, -9.947, 0.0], [1.108, -1.767, 39.692]], "species": ["Zn", "Zn", "Zn", "Zn", "Zn", "Zn", "Zn", "Ni", "Ni", "Ni", "Ni", "Ni", "Ni", "Ni", "Zn", "Zn", "Zn", "Zn", "Zn", "Zn", "Zn", "Al", "Al", "N", "N", "N", "N", "Al", "Al", "N", "N", "Al", "N", "N", "Al", "Al", "Al", "N", "N", "Al", "Al", "Al", "Al", "N", "N", "N", "N", "N", "N", "Al", "Al", "Al", "Al", "Al", "N", "Al", "N", "Al", "N", "Al", "N", "Al", "N", "Al", "N", "Al", "N", "Al", "N", "Al", "N", "Al", "N", "Al", "N", "Al", "N", "Al", "N", "Al", "N", "Al", "N", "Al", "N", "Al", "N", "Al", "N", "Al", "N", "Al", "N", "Al", "N", "Al", "N", "Al", "N", "Al", "N", "Al", "N", "Al", "N", "Al", "N", "Al", "N", "Al", "N", "Al", "N", "Al", "N", "Al", "N", "Al", "N", "Al", "N", "Al", "N", "Al", "N", "Al", "N", "Al", "N", "Al", "N", "Al", "N", "Al", "Al", "Al", "Al", "N", "N", "N", "N", "N", "N", "Al", "Al", "Al", "Al", "N", "N", "Al", "Al", "Al", "N", "Al", "N", "N", "N", "Al", "Al", "N", "N", "N", "N", "Al", "Al", "Zn", "Zn", "Zn", "Zn", "Zn", "Zn", "Zn", "Ni", "Ni", "Ni", "Ni", "Ni", "Ni", "Ni", "Zn", "Zn", "Zn", "Zn", "Zn", "Zn", "Zn", "Ni", "Ni", "Ni", "Ni", "Ni", "Ni", "Ni", "Zn", "Zn", "Zn", "Zn", "Zn", "Zn", "Zn", "Ni", "Ni", "Ni", "Ni", "Ni", "Ni", "Ni", "Zn", "Zn", "Zn", "Zn", "Zn", "Zn", "Zn", "Ni", "Ni", "Ni", "Ni", "Ni", "Ni", "Ni"], "cartesian_positions_angstrom": [[-1.189, -0.327, -15.962], [-8.266, -8.887, -15.938], [-1.618, -4.615, -15.924], [-3.398, -1.765, -15.875], [-6.054, -7.431, -15.871], [-5.599, -3.214, -15.858], [-3.865, -5.995, -15.846], [-1.407, -2.455, -14.721], [-8.009, -6.763, -14.696], [-4.116, -8.149, -14.656], [-5.346, -1.075, -14.639], [-3.682, -3.923, -14.454], [-6.301, -9.582, -14.387], [-5.789, -5.249, -14.326], [-1.126, -0.361, -13.445], [-1.656, -4.545, -13.401], [-8.369, -8.826, -13.374], [-3.611, -6.351, -13.158], [-3.275, -1.936, -13.15], [-6.126, -7.423, -13.118], [-5.862, -2.885, -13.058], [-6.198, -5.042, -11.228], [-3.095, -0.002, -11.207], [-6.195, -1.937, -11.192], [-6.207, -6.894, -11.164], [-3.138, -6.804, -11.159], [-3.114, -1.856, -11.139], [-6.192, -0.088, -11.114], [-3.106, -4.97, -11.054], [-7.756, -9.335, -10.345], [-4.649, -9.356, -10.332], [-7.786, -7.433, -10.34], [-1.522, -4.369, -10.328], [-4.682, -4.364, -10.327], [-1.545, -2.476, -10.333], [-4.655, -7.459, -10.31], [-4.654, -2.473, -10.294], [-1.55, -1.895, -8.53], [-7.771, -6.868, -8.531], [-1.556, -0.004, -8.498], [-4.652, 0.007, -8.498], [-4.67, -4.977, -8.494], [-7.755, -4.975, -8.492], [-4.664, -6.87, -8.517], [-4.659, -1.886, -8.511], [-3.107, -4.376, -7.636], [-3.106, -9.349, -7.633], [-6.211, -9.348, -7.627], [-6.212, -4.373, -7.619], [-6.217, -7.45, -7.62], [-3.102, -2.475, -7.619], [-3.108, -7.449, -7.619], [-6.213, -2.474, -7.616], [-3.106, -4.961, -5.82], [-3.106, -6.859, -5.833], [-6.212, -4.962, -5.814], [-6.213, -6.86, -5.834], [-3.106, -9.934, -5.82], [-6.213, -1.884, -5.831], [-6.211, -9.935, -5.817], [-3.105, -1.886, -5.834], [-4.659, -7.446, -4.931], [-4.659, -9.345, -4.931], [-7.765, -7.446, -4.931], [-7.765, -9.345, -4.931], [-1.553, -2.472, -4.931], [-1.553, -4.371, -4.931], [-4.659, -2.472, -4.931], [-4.659, -4.371, -4.931], [-1.553, -4.959, -3.138], [-7.765, -6.858, -3.138], [-4.659, -4.959, -3.138], [-4.659, -6.858, -3.138], [-7.765, -9.932, -3.138], [-4.659, -1.885, -3.138], [-4.659, -9.932, -3.138], [-1.553, -1.885, -3.138], [-3.106, -7.446, -2.242], [-3.106, -9.345, -2.242], [-6.212, -7.446, -2.242], [-6.212, -9.345, -2.242], [-6.212, -2.472, -2.242], [-6.212, -4.371, -2.242], [-3.106, -2.472, -2.242], [-3.106, -4.371, -2.242], [-6.212, -4.959, -0.448], [-6.212, -6.858, -0.448], [-3.106, -4.959, -0.448], [-3.106, -6.858, -0.448], [-6.212, -9.932, -0.448], [-3.106, -1.885, -0.448], [-3.106, -9.932, -0.448], [-6.212, -1.885, -0.448], [-7.765, -7.446, 0.448], [-7.765, -9.345, 0.448], [-4.659, -7.446, 0.448], [-4.659, -9.345, 0.448], [-4.659, -2.472, 0.448], [-4.659, -4.371, 0.448], [-1.553, -2.472, 0.448], [-1.553, -4.371, 0.448], [-4.659, -4.959, 2.242], [-4.659, -6.858, 2.242], [-1.553, -4.959, 2.242], [-7.765, -6.858, 2.242], [-4.659, -9.932, 2.242], [-1.553, -1.885, 2.242], [-7.765, -9.932, 2.242], [-4.659, -1.885, 2.242], [-6.212, -7.446, 3.138], [-6.212, -9.345, 3.138], [-3.106, -7.446, 3.138], [-3.106, -9.345, 3.138], [-3.106, -2.472, 3.138], [-3.106, -4.371, 3.138], [-6.212, -2.472, 3.138], [-6.212, -4.371, 3.138], [-3.106, -4.959, 4.931], [-3.106, -6.858, 4.931], [-6.212, -4.959, 4.931], [-6.212, -6.858, 4.931], [-3.106, -9.932, 4.931], [-6.212, -1.885, 4.931], [-6.212, -9.932, 4.931], [-3.106, -1.885, 4.931], [-4.658, -7.447, 5.817], [-4.658, -9.345, 5.833], [-7.764, -7.446, 5.82], [-7.766, -9.343, 5.831], [-1.553, -2.473, 5.82], [-1.553, -4.371, 5.833], [-4.659, -2.474, 5.815], [-4.661, -4.372, 5.833], [-4.659, 0.015, 7.616], [-7.766, -4.96, 7.619], [-1.548, 0.014, 7.619], [-4.662, -4.961, 7.62], [-4.657, -1.884, 7.619], [-4.656, -6.859, 7.627], [-7.763, -6.86, 7.633], [-1.552, -1.887, 7.635], [-6.211, -9.343, 8.51], [-3.11, -4.38, 8.516], [-6.199, -2.485, 8.492], [-3.115, -2.488, 8.494], [-3.107, -7.461, 8.498], [-6.203, -7.45, 8.498], [-3.102, -9.352, 8.529], [-6.216, -4.378, 8.53], [-3.098, 0.017, 10.294], [-3.1, -4.968, 10.31], [-6.201, 0.015, 10.333], [-3.126, -1.872, 10.326], [-6.231, -4.942, 10.34], [-3.093, -6.864, 10.332], [-6.176, -1.878, 10.328], [-6.201, -6.843, 10.346], [-1.55, -2.479, 11.052], [-7.743, -7.543, 11.113], [-4.664, -9.311, 11.141], [-1.584, -4.314, 11.16], [-4.652, -4.402, 11.164], [-7.745, -9.392, 11.191], [-4.646, -7.456, 11.206], [-4.641, -2.549, 11.232], [-4.31, -0.38, 13.055], [-4.57, -4.926, 13.118], [-4.832, -9.38, 13.15], [-2.061, -3.848, 13.156], [-6.816, -6.321, 13.374], [-6.321, -2.038, 13.4], [-2.684, -7.799, 13.447], [-4.237, -2.743, 14.314], [-4.751, -7.081, 14.393], [-2.132, -1.418, 14.458], [-6.901, -8.519, 14.636], [-2.564, -5.645, 14.657], [-6.456, -4.258, 14.693], [-9.172, -9.898, 14.718], [-2.314, -3.493, 15.843], [-4.049, -0.715, 15.857], [-4.503, -4.932, 15.869], [-4.953, -9.213, 15.874], [-6.278, -2.111, 15.923], [-6.717, -6.383, 15.937], [-2.744, -7.771, 15.961], [-4.736, -7.079, 17.199], [-6.948, -8.523, 17.229], [-6.052, 0.023, 17.25], [-4.285, -2.824, 17.188], [-2.069, -1.392, 17.189], [-6.517, -4.238, 17.239], [-2.514, -5.631, 17.231], [-4.512, -4.952, 18.523], [-6.73, -6.378, 18.538], [-2.737, -7.776, 18.546], [-4.059, -0.703, 18.524], [-4.95, -9.211, 18.526], [-6.283, -2.106, 18.534], [-2.294, -3.511, 18.522], [-4.734, -7.083, 19.848], [-6.956, -8.514, 19.843], [-6.057, 0.034, 19.851], [-4.288, -2.832, 19.837], [-2.064, -1.392, 19.845], [-6.507, -4.242, 19.843], [-2.509, -5.645, 19.853], [-4.503, -4.964, 21.166], [-6.729, -6.377, 21.158], [-2.74, -7.773, 21.173], [-4.065, -0.7, 21.152], [-4.955, -9.21, 21.167], [-6.282, -2.101, 21.148], [-2.286, -3.523, 21.167], [-4.729, -7.085, 22.503], [-6.96, -8.508, 22.45], [-6.062, 0.047, 22.462], [-4.284, -2.843, 22.459], [-2.07, -1.394, 22.491], [-6.495, -4.247, 22.442], [-2.512, -5.655, 22.504]]}, "structure_relaxed_in_r2scan": {"lattice_angstrom": [[-6.212, 0.0, 0.0], [-3.106, -9.947, 0.0], [1.112, -1.764, 39.697]], "species": ["Zn", "Zn", "Zn", "Zn", "Zn", "Zn", "Zn", "Ni", "Ni", "Ni", "Ni", "Ni", "Ni", "Ni", "Zn", "Zn", "Zn", "Zn", "Zn", "Zn", "Zn", "Al", "Al", "N", "N", "N", "N", "Al", "Al", "N", "N", "Al", "N", "N", "Al", "Al", "Al", "N", "N", "Al", "Al", "Al", "Al", "N", "N", "N", "N", "N", "N", "Al", "Al", "Al", "Al", "Al", "N", "Al", "N", "Al", "N", "Al", "N", "Al", "N", "Al", "N", "Al", "N", "Al", "N", "Al", "N", "Al", "N", "Al", "N", "Al", "N", "Al", "N", "Al", "N", "Al", "N", "Al", "N", "Al", "N", "Al", "N", "Al", "N", "Al", "N", "Al", "N", "Al", "N", "Al", "N", "Al", "N", "Al", "N", "Al", "N", "Al", "N", "Al", "N", "Al", "N", "Al", "N", "Al", "N", "Al", "N", "Al", "N", "Al", "N", "Al", "N", "Al", "N", "Al", "N", "Al", "N", "Al", "N", "Al", "N", "Al", "Al", "Al", "Al", "N", "N", "N", "N", "N", "N", "Al", "Al", "Al", "Al", "N", "N", "Al", "Al", "Al", "N", "Al", "N", "N", "N", "Al", "Al", "N", "N", "N", "N", "Al", "Al", "Zn", "Zn", "Zn", "Zn", "Zn", "Zn", "Zn", "Ni", "Ni", "Ni", "Ni", "Ni", "Ni", "Ni", "Zn", "Zn", "Zn", "Zn", "Zn", "Zn", "Zn", "Ni", "Ni", "Ni", "Ni", "Ni", "Ni", "Ni", "Zn", "Zn", "Zn", "Zn", "Zn", "Zn", "Zn", "Ni", "Ni", "Ni", "Ni", "Ni", "Ni", "Ni", "Zn", "Zn", "Zn", "Zn", "Zn", "Zn", "Zn", "Ni", "Ni", "Ni", "Ni", "Ni", "Ni", "Ni"], "cartesian_positions_angstrom": [[-1.183, -0.32, -15.967], [-8.277, -8.887, -15.94], [-1.623, -4.609, -15.916], [-3.399, -1.759, -15.862], [-6.062, -7.423, -15.863], [-5.606, -3.227, -15.833], [-3.864, -5.971, -15.83], [-1.408, -2.442, -14.717], [-8.018, -6.756, -14.696], [-4.115, -8.133, -14.664], [-5.344, -1.077, -14.622], [-3.689, -3.917, -14.431], [-6.302, -9.57, -14.436], [-5.789, -5.26, -14.306], [-1.143, -0.333, -13.468], [-1.656, -4.537, -13.4], [-8.357, -8.83, -13.393], [-3.602, -6.361, -13.15], [-3.264, -1.925, -13.15], [-6.142, -7.417, -13.123], [-5.878, -2.858, -13.043], [-6.191, -5.021, -11.253], [-3.098, 0.015, -11.207], [-6.186, -1.921, -11.168], [-6.207, -6.876, -11.16], [-3.144, -6.77, -11.14], [-3.111, -1.836, -11.129], [-6.191, -0.07, -11.152], [-3.102, -4.936, -11.084], [-7.763, -9.322, -10.335], [-4.642, -9.342, -10.327], [-7.79, -7.418, -10.357], [-1.518, -4.357, -10.316], [-4.677, -4.35, -10.312], [-1.54, -2.464, -10.34], [-4.657, -7.442, -10.319], [-4.65, -2.461, -10.298], [-1.549, -1.887, -8.517], [-7.77, -6.861, -8.524], [-1.554, 0.005, -8.519], [-4.654, 0.015, -8.518], [-4.667, -4.971, -8.514], [-7.754, -4.969, -8.513], [-4.665, -6.863, -8.505], [-4.656, -1.877, -8.497], [-3.105, -4.373, -7.631], [-3.105, -9.344, -7.629], [-6.21, -9.344, -7.626], [-6.21, -4.371, -7.617], [-6.218, -7.446, -7.628], [-3.101, -2.47, -7.624], [-3.108, -7.443, -7.626], [-6.211, -2.47, -7.622], [-3.106, -4.96, -5.833], [-3.106, -6.858, -5.827], [-6.212, -4.962, -5.827], [-6.214, -6.86, -5.827], [-3.106, -9.934, -5.832], [-6.213, -1.884, -5.824], [-6.212, -9.934, -5.831], [-3.104, -1.885, -5.825], [-4.659, -7.446, -4.931], [-4.659, -9.345, -4.931], [-7.765, -7.446, -4.931], [-7.765, -9.345, -4.931], [-1.553, -2.472, -4.931], [-1.553, -4.371, -4.931], [-4.659, -2.472, -4.931], [-4.659, -4.371, -4.931], [-1.553, -4.959, -3.138], [-7.765, -6.858, -3.138], [-4.659, -4.959, -3.138], [-4.659, -6.858, -3.138], [-7.765, -9.932, -3.138], [-4.659, -1.885, -3.138], [-4.659, -9.932, -3.138], [-1.553, -1.885, -3.138], [-3.106, -7.446, -2.242], [-3.106, -9.345, -2.242], [-6.212, -7.446, -2.242], [-6.212, -9.345, -2.242], [-6.212, -2.472, -2.242], [-6.212, -4.371, -2.242], [-3.106, -2.472, -2.242], [-3.106, -4.371, -2.242], [-6.212, -4.959, -0.448], [-6.212, -6.858, -0.448], [-3.106, -4.959, -0.448], [-3.106, -6.858, -0.448], [-6.212, -9.932, -0.448], [-3.106, -1.885, -0.448], [-3.106, -9.932, -0.448], [-6.212, -1.885, -0.448], [-7.765, -7.446, 0.448], [-7.765, -9.345, 0.448], [-4.659, -7.446, 0.448], [-4.659, -9.345, 0.448], [-4.659, -2.472, 0.448], [-4.659, -4.371, 0.448], [-1.553, -2.472, 0.448], [-1.553, -4.371, 0.448], [-4.659, -4.959, 2.242], [-4.659, -6.858, 2.242], [-1.553, -4.959, 2.242], [-7.765, -6.858, 2.242], [-4.659, -9.932, 2.242], [-1.553, -1.885, 2.242], [-7.765, -9.932, 2.242], [-4.659, -1.885, 2.242], [-6.212, -7.446, 3.138], [-6.212, -9.345, 3.138], [-3.106, -7.446, 3.138], [-3.106, -9.345, 3.138], [-3.106, -2.472, 3.138], [-3.106, -4.371, 3.138], [-6.212, -2.472, 3.138], [-6.212, -4.371, 3.138], [-3.106, -4.959, 4.931], [-3.106, -6.858, 4.931], [-6.212, -4.959, 4.931], [-6.212, -6.858, 4.931], [-3.106, -9.932, 4.931], [-6.212, -1.885, 4.931], [-6.212, -9.932, 4.931], [-3.106, -1.885, 4.931], [-4.659, -7.448, 5.83], [-4.657, -9.346, 5.825], [-7.764, -7.447, 5.832], [-7.765, -9.344, 5.824], [-1.553, -2.474, 5.832], [-1.552, -4.372, 5.827], [-4.659, -2.476, 5.827], [-4.661, -4.373, 5.827], [-4.658, 0.016, 7.622], [-7.766, -4.957, 7.627], [-1.547, 0.016, 7.624], [-4.664, -4.959, 7.628], [-4.657, -1.885, 7.616], [-4.657, -6.858, 7.626], [-7.764, -6.858, 7.628], [-1.551, -1.886, 7.631], [-6.208, -9.337, 8.497], [-3.111, -4.376, 8.505], [-6.2, -2.482, 8.513], [-3.114, -2.484, 8.514], [-3.106, -7.455, 8.518], [-6.207, -7.445, 8.518], [-3.101, -9.347, 8.516], [-6.216, -4.374, 8.524], [-3.096, 0.025, 10.298], [-3.103, -4.956, 10.319], [-6.198, 0.023, 10.34], [-3.123, -1.864, 10.312], [-6.236, -4.93, 10.357], [-3.089, -6.855, 10.326], [-6.176, -1.87, 10.316], [-6.211, -6.835, 10.336], [-1.547, -2.45, 11.084], [-7.745, -7.531, 11.153], [-4.663, -9.295, 11.128], [-1.59, -4.284, 11.14], [-4.653, -4.389, 11.159], [-7.737, -9.382, 11.167], [-4.65, -7.445, 11.206], [-4.638, -2.534, 11.255], [-4.329, -0.36, 13.042], [-4.585, -4.928, 13.123], [-4.811, -9.38, 13.149], [-2.054, -3.861, 13.151], [-6.809, -6.328, 13.391], [-6.32, -2.034, 13.398], [-2.702, -7.774, 13.469], [-4.238, -2.764, 14.298], [-4.756, -7.075, 14.439], [-2.138, -1.42, 14.433], [-6.9, -8.521, 14.618], [-2.563, -5.629, 14.668], [-6.465, -4.254, 14.692], [-9.174, -9.888, 14.72], [-2.313, -3.473, 15.83], [-4.054, -0.73, 15.831], [-4.512, -4.929, 15.862], [-4.955, -9.213, 15.862], [-6.28, -2.107, 15.915], [-6.728, -6.384, 15.94], [-2.74, -7.762, 15.968], [-4.74, -7.075, 17.186], [-6.946, -8.532, 17.213], [-6.049, 0.028, 17.248], [-4.288, -2.829, 17.168], [-2.07, -1.378, 17.173], [-6.519, -4.234, 17.238], [-2.521, -5.615, 17.228], [-4.518, -4.948, 18.521], [-6.733, -6.376, 18.533], [-2.737, -7.773, 18.542], [-4.057, -0.707, 18.515], [-4.95, -9.205, 18.522], [-6.282, -2.102, 18.527], [-2.296, -3.498, 18.517], [-4.738, -7.078, 19.851], [-6.956, -8.512, 19.838], [-6.058, 0.04, 19.858], [-4.289, -2.833, 19.844], [-2.061, -1.382, 19.848], [-6.508, -4.237, 19.847], [-2.511, -5.632, 19.852], [-4.503, -4.964, 21.18], [-6.731, -6.374, 21.168], [-2.742, -7.759, 21.182], [-4.065, -0.697, 21.159], [-4.957, -9.202, 21.174], [-6.281, -2.097, 21.159], [-2.283, -3.515, 21.175], [-4.73, -7.085, 22.529], [-6.962, -8.504, 22.454], [-6.065, 0.066, 22.474], [-4.277, -2.848, 22.477], [-2.068, -1.383, 22.511], [-6.494, -4.243, 22.452], [-2.511, -5.635, 22.523]]}}, {"contact_face": "(001)", "contact_strains_percent": [-2.0, -6.6], "area_angstrom2": 46.3, "formula": "Al54N54Ni28Zn35", "electron_barrier_eV": 2.74, "hole_barrier_eV": 2.87, "interface_energy_J_per_m2": 2.36, "k_mesh": [6, 4, 1], "largest_force_eV_per_angstrom": 0.109, "relaxation_settled": true, "thickest_mixed_layer_angstrom": 0.0, "contact_atoms": 63, "contact_atoms_over_3.6_angstrom_from_the_semiconductors": 49, "structure_from_the_learned_potential": {"lattice_angstrom": [[3.106, 4.974, 0.0], [-6.212, 4.974, 0.0], [-3.317, 0.361, 40.397]], "species": ["Ni", "Ni", "Ni", "Ni", "Ni", "Ni", "Ni", "Zn", "Zn", "Zn", "Zn", "Zn", "Zn", "Zn", "N", "N", "N", "Al", "Al", "Al", "Al", "Al", "N", "Al", "N", "N", "N", "N", "N", "Al", "Al", "Al", "N", "N", "N", "Al", "Al", "Al", "Al", "N", "Al", "N", "Al", "N", "Al", "N", "Al", "N", "Al", "N", "Al", "N", "Al", "N", "Al", "N", "Al", "N", "Al", "N", "Al", "N", "Al", "N", "Al", "N", "Al", "N", "Al", "N", "Al", "N", "Al", "N", "Al", "N", "Al", "N", "Al", "N", "Al", "N", "Al", "N", "Al", "N", "Al", "N", "Al", "N", "Al", "N", "Al", "N", "Al", "N", "Al", "N", "Al", "Al", "Al", "N", "N", "N", "Al", "Al", "Al", "N", "N", "N", "N", "N", "Al", "N", "Al", "Al", "Al", "Al", "Al", "N", "N", "N", "Zn", "Zn", "Zn", "Zn", "Zn", "Zn", "Zn", "Ni", "Ni", "Ni", "Ni", "Ni", "Ni", "Ni", "Zn", "Zn", "Zn", "Zn", "Zn", "Zn", "Zn", "Ni", "Ni", "Ni", "Ni", "Ni", "Ni", "Ni", "Zn", "Zn", "Zn", "Zn", "Zn", "Zn", "Zn", "Ni", "Ni", "Ni", "Ni", "Ni", "Ni", "Ni", "Zn", "Zn", "Zn", "Zn", "Zn", "Zn", "Zn"], "cartesian_positions_angstrom": [[-2.762, 9.509, -15.126], [-3.588, 6.089, -15.124], [-2.232, 3.824, -15.085], [-0.978, 1.81, -15.082], [-0.06, 5.315, -15.068], [-1.404, 7.439, -15.048], [1.286, 3.164, -15.037], [-4.024, 4.297, -13.567], [1.707, 5.04, -13.493], [-1.84, 5.603, -13.49], [0.787, 1.311, -13.483], [-0.42, 3.468, -13.273], [-3.171, 7.771, -13.22], [0.265, 7.119, -13.183], [-3.106, 3.031, -11.239], [-0.019, 3.12, -11.214], [-3.11, 8.06, -11.208], [-3.104, 9.917, -11.152], [-3.095, 4.909, -11.146], [0.019, 4.971, -11.107], [-4.668, 7.472, -10.358], [-1.562, 7.459, -10.345], [-4.648, 5.571, -10.321], [-1.545, 2.502, -10.327], [-1.558, 5.568, -10.301], [1.571, 5.585, -10.282], [1.547, 3.078, -8.546], [-1.553, 8.056, -8.546], [-1.555, 3.085, -8.53], [-4.658, 4.978, -8.494], [1.557, 4.971, -8.478], [-1.554, 4.974, -8.479], [-3.108, 5.573, -7.622], [0.003, 0.597, -7.618], [0.0, 5.573, -7.618], [-3.108, 7.471, -7.631], [-0.003, 7.472, -7.625], [0.0, 2.496, -7.624], [-3.107, 4.987, -5.816], [-3.107, 3.088, -5.837], [0.002, 0.011, -5.815], [-3.106, 8.06, -5.84], [0.0, 4.986, -5.814], [0.0, 3.088, -5.836], [-1.553, 7.475, -4.931], [-1.553, 5.576, -4.931], [1.553, 2.501, -4.931], [-4.659, 5.576, -4.931], [-1.553, 2.501, -4.931], [1.553, 5.576, -4.931], [-1.553, 4.988, -3.138], [-1.553, 3.089, -3.138], [-4.659, 4.988, -3.138], [-1.553, 8.062, -3.138], [1.553, 4.988, -3.138], [1.553, 3.089, -3.138], [-3.106, 2.501, -2.242], [0.0, 5.576, -2.242], [-3.106, 7.475, -2.242], [-3.106, 5.576, -2.242], [0.0, 2.501, -2.242], [0.0, 0.602, -2.242], [0.0, 4.988, -0.448], [0.0, 3.089, -0.448], [-3.106, 4.988, -0.448], [-3.106, 3.089, -0.448], [0.0, 0.014, -0.448], [-3.106, 8.062, -0.448], [-1.553, 2.501, 0.448], [1.553, 5.576, 0.448], [-1.553, 7.475, 0.448], [-1.553, 5.576, 0.448], [1.553, 2.501, 0.448], [-4.659, 5.576, 0.448], [1.553, 4.988, 2.242], [1.553, 3.089, 2.242], [-1.553, 4.988, 2.242], [-1.553, 3.089, 2.242], [-4.659, 4.988, 2.242], [-1.553, 8.062, 2.242], [0.0, 2.501, 3.138], [0.0, 0.602, 3.138], [-3.106, 2.501, 3.138], [0.0, 5.576, 3.138], [-3.106, 7.475, 3.138], [-3.106, 5.576, 3.138], [0.0, 0.014, 4.931], [-3.106, 8.062, 4.931], [0.0, 4.988, 4.931], [0.0, 3.089, 4.931], [-3.106, 4.988, 4.931], [-3.106, 3.089, 4.931], [1.553, 2.5, 5.814], [-4.659, 5.576, 5.836], [-1.554, 2.501, 5.816], [1.552, 5.576, 5.836], [-1.552, 7.472, 5.815], [-1.554, 5.574, 5.84], [-4.658, 4.985, 7.624], [1.552, 4.987, 7.625], [-1.553, 4.987, 7.631], [-1.548, 8.06, 7.618], [1.556, 3.088, 7.618], [-1.553, 3.089, 7.621], [-3.1, 7.461, 8.478], [0.002, 2.491, 8.478], [0.002, 7.467, 8.493], [-0.001, 0.601, 8.53], [-3.11, 5.568, 8.546], [0.002, 5.573, 8.546], [-3.084, 8.077, 10.283], [-0.001, 3.086, 10.301], [-3.095, 9.966, 10.327], [-3.092, 3.089, 10.32], [-0.007, 4.977, 10.345], [-3.112, 4.99, 10.358], [-4.637, 7.462, 11.106], [-1.539, 2.428, 11.142], [-1.547, 7.434, 11.151], [-1.555, 5.578, 11.208], [-4.675, 5.611, 11.214], [1.555, 5.522, 11.24], [1.823, 4.642, 13.185], [-1.615, 5.292, 13.22], [-5.076, 5.962, 13.271], [-3.864, 3.808, 13.483], [-0.282, 3.125, 13.488], [-2.947, 7.536, 13.494], [0.638, 6.79, 13.564], [-3.365, 5.66, 15.035], [0.155, 4.96, 15.046], [1.498, 2.835, 15.065], [-2.524, 9.278, 15.08], [-0.673, 1.347, 15.082], [-2.028, 3.609, 15.123], [-1.201, 7.031, 15.125], [1.926, 4.597, 16.799], [0.629, 6.742, 16.776], [-3.84, 3.892, 16.784], [-5.131, 6.038, 16.798], [-0.268, 3.178, 16.793], [-1.606, 5.317, 16.824], [-2.948, 7.453, 16.792], [-0.714, 1.406, 18.488], [-2.051, 3.534, 18.491], [-3.38, 5.669, 18.499], [1.501, 2.828, 18.508], [0.173, 4.962, 18.495], [-1.156, 7.095, 18.49], [-2.494, 9.226, 18.489], [1.948, 4.608, 20.201], [0.616, 6.737, 20.198], [-3.824, 3.894, 20.195], [-5.158, 6.025, 20.202], [-0.275, 3.184, 20.199], [-1.6, 5.317, 20.197], [-2.93, 7.45, 20.196], [-0.72, 1.402, 21.907], [-2.048, 3.537, 21.899], [-3.377, 5.67, 21.887], [1.505, 2.83, 21.899], [0.176, 4.964, 21.904], [-1.16, 7.093, 21.905], [-2.486, 9.22, 21.908], [1.962, 4.609, 23.621], [0.599, 6.732, 23.614], [-3.796, 3.906, 23.599], [-5.145, 6.019, 23.604], [-0.272, 3.184, 23.574], [-1.613, 5.32, 23.605], [-2.951, 7.438, 23.596]]}, "structure_relaxed_in_r2scan": {"lattice_angstrom": [[3.106, 4.974, 0.0], [-6.212, 4.974, 0.0], [-3.32, 0.322, 40.414]], "species": ["Ni", "Ni", "Ni", "Ni", "Ni", "Ni", "Ni", "Zn", "Zn", "Zn", "Zn", "Zn", "Zn", "Zn", "N", "N", "N", "Al", "Al", "Al", "Al", "Al", "N", "Al", "N", "N", "N", "N", "N", "Al", "Al", "Al", "N", "N", "N", "Al", "Al", "Al", "Al", "N", "Al", "N", "Al", "N", "Al", "N", "Al", "N", "Al", "N", "Al", "N", "Al", "N", "Al", "N", "Al", "N", "Al", "N", "Al", "N", "Al", "N", "Al", "N", "Al", "N", "Al", "N", "Al", "N", "Al", "N", "Al", "N", "Al", "N", "Al", "N", "Al", "N", "Al", "N", "Al", "N", "Al", "N", "Al", "N", "Al", "N", "Al", "N", "Al", "N", "Al", "N", "Al", "Al", "Al", "N", "N", "N", "Al", "Al", "Al", "N", "N", "N", "N", "N", "Al", "N", "Al", "Al", "Al", "Al", "Al", "N", "N", "N", "Zn", "Zn", "Zn", "Zn", "Zn", "Zn", "Zn", "Ni", "Ni", "Ni", "Ni", "Ni", "Ni", "Ni", "Zn", "Zn", "Zn", "Zn", "Zn", "Zn", "Zn", "Ni", "Ni", "Ni", "Ni", "Ni", "Ni", "Ni", "Zn", "Zn", "Zn", "Zn", "Zn", "Zn", "Zn", "Ni", "Ni", "Ni", "Ni", "Ni", "Ni", "Ni", "Zn", "Zn", "Zn", "Zn", "Zn", "Zn", "Zn"], "cartesian_positions_angstrom": [[-2.763, 9.544, -15.135], [-3.582, 6.136, -15.132], [-2.219, 3.864, -15.093], [-0.991, 1.85, -15.099], [-0.071, 5.349, -15.04], [-1.409, 7.47, -15.05], [1.291, 3.208, -15.046], [-4.018, 4.349, -13.61], [1.71, 5.091, -13.5], [-1.858, 5.625, -13.481], [0.787, 1.346, -13.532], [-0.409, 3.486, -13.277], [-3.166, 7.82, -13.238], [0.248, 7.165, -13.181], [-3.099, 3.03, -11.205], [-0.019, 3.157, -11.192], [-3.109, 8.074, -11.204], [-3.106, 9.932, -11.177], [-3.087, 4.913, -11.174], [0.02, 5.005, -11.114], [-4.668, 7.483, -10.375], [-1.566, 7.465, -10.352], [-4.647, 5.577, -10.326], [-1.537, 2.514, -10.326], [-1.562, 5.576, -10.285], [1.58, 5.598, -10.271], [1.549, 3.078, -8.536], [-1.554, 8.06, -8.532], [-1.553, 3.088, -8.509], [-4.658, 4.983, -8.519], [1.559, 4.973, -8.495], [-1.554, 4.978, -8.493], [-3.109, 5.574, -7.619], [0.006, 0.597, -7.616], [0.002, 5.573, -7.614], [-3.108, 7.474, -7.637], [-0.004, 7.474, -7.63], [0.002, 2.498, -7.628], [-3.108, 4.987, -5.828], [-3.107, 3.088, -5.827], [0.002, 0.011, -5.826], [-3.107, 8.06, -5.831], [0.0, 4.986, -5.825], [0.001, 3.087, -5.826], [-1.553, 7.475, -4.931], [-1.553, 5.576, -4.931], [1.553, 2.501, -4.931], [-4.659, 5.576, -4.931], [-1.553, 2.501, -4.931], [1.553, 5.576, -4.931], [-1.553, 4.988, -3.138], [-1.553, 3.089, -3.138], [-4.659, 4.988, -3.138], [-1.553, 8.062, -3.138], [1.553, 4.988, -3.138], [1.553, 3.089, -3.138], [-3.106, 2.501, -2.242], [0.0, 5.576, -2.242], [-3.106, 7.475, -2.242], [-3.106, 5.576, -2.242], [0.0, 2.501, -2.242], [0.0, 0.602, -2.242], [0.0, 4.988, -0.448], [0.0, 3.089, -0.448], [-3.106, 4.988, -0.448], [-3.106, 3.089, -0.448], [0.0, 0.014, -0.448], [-3.106, 8.062, -0.448], [-1.553, 2.501, 0.448], [1.553, 5.576, 0.448], [-1.553, 7.475, 0.448], [-1.553, 5.576, 0.448], [1.553, 2.501, 0.448], [-4.659, 5.576, 0.448], [1.553, 4.988, 2.242], [1.553, 3.089, 2.242], [-1.553, 4.988, 2.242], [-1.553, 3.089, 2.242], [-4.659, 4.988, 2.242], [-1.553, 8.062, 2.242], [0.0, 2.501, 3.138], [0.0, 0.602, 3.138], [-3.106, 2.501, 3.138], [0.0, 5.576, 3.138], [-3.106, 7.475, 3.138], [-3.106, 5.576, 3.138], [0.0, 0.014, 4.931], [-3.106, 8.062, 4.931], [0.0, 4.988, 4.931], [0.0, 3.089, 4.931], [-3.106, 4.988, 4.931], [-3.106, 3.089, 4.931], [1.553, 2.499, 5.824], [-4.658, 5.574, 5.827], [-1.555, 2.5, 5.827], [1.552, 5.575, 5.827], [-1.551, 7.472, 5.826], [-1.554, 5.573, 5.831], [-4.656, 4.986, 7.628], [1.55, 4.989, 7.63], [-1.555, 4.989, 7.637], [-1.547, 8.059, 7.615], [1.556, 3.088, 7.613], [-1.556, 3.089, 7.617], [-3.1, 7.463, 8.495], [-0.0, 2.494, 8.491], [0.002, 7.472, 8.517], [0.0, 0.604, 8.509], [-3.109, 5.567, 8.535], [-0.0, 5.576, 8.531], [-3.079, 8.088, 10.271], [-0.008, 3.094, 10.282], [-3.09, 9.978, 10.327], [-3.093, 3.093, 10.324], [-0.011, 4.983, 10.351], [-3.114, 5.0, 10.374], [-4.64, 7.495, 11.113], [-1.532, 2.431, 11.17], [-1.551, 7.45, 11.178], [-1.555, 5.59, 11.202], [-4.676, 5.648, 11.19], [1.561, 5.523, 11.205], [1.814, 4.667, 13.185], [-1.608, 5.319, 13.235], [-5.056, 5.962, 13.272], [-3.868, 3.815, 13.527], [-0.293, 3.125, 13.482], [-2.938, 7.562, 13.497], [0.645, 6.818, 13.605], [-3.361, 5.678, 15.043], [0.15, 4.967, 15.047], [1.497, 2.845, 15.039], [-2.539, 9.294, 15.093], [-0.662, 1.36, 15.092], [-2.025, 3.629, 15.124], [-1.205, 7.039, 15.137], [1.91, 4.593, 16.806], [0.64, 6.759, 16.777], [-3.852, 3.894, 16.784], [-5.123, 6.058, 16.808], [-0.268, 3.186, 16.79], [-1.606, 5.324, 16.843], [-2.949, 7.468, 16.793], [-0.713, 1.407, 18.494], [-2.058, 3.543, 18.499], [-3.384, 5.673, 18.498], [1.498, 2.836, 18.518], [0.172, 4.975, 18.501], [-1.152, 7.101, 18.497], [-2.501, 9.244, 18.493], [1.946, 4.611, 20.214], [0.612, 6.742, 20.207], [-3.827, 3.9, 20.197], [-5.16, 6.028, 20.225], [-0.279, 3.187, 20.193], [-1.602, 5.322, 20.216], [-2.934, 7.455, 20.185], [-0.728, 1.408, 21.913], [-2.05, 3.539, 21.91], [-3.379, 5.677, 21.892], [1.504, 2.838, 21.913], [0.176, 4.964, 21.913], [-1.17, 7.101, 21.915], [-2.486, 9.212, 21.918], [1.972, 4.617, 23.635], [0.586, 6.725, 23.624], [-3.788, 3.918, 23.6], [-5.15, 6.014, 23.617], [-0.274, 3.185, 23.569], [-1.62, 5.324, 23.623], [-2.967, 7.428, 23.606]]}}, {"contact_face": "(101)", "contact_strains_percent": [6.6, -3.3], "area_angstrom2": 46.3, "formula": "Al54N54Ni26Zn28", "electron_barrier_eV": 3.02, "hole_barrier_eV": 2.59, "interface_energy_J_per_m2": 2.29, "k_mesh": [6, 4, 1], "largest_force_eV_per_angstrom": 0.103, "relaxation_settled": true, "thickest_mixed_layer_angstrom": 0.0, "contact_atoms": 54, "contact_atoms_over_3.6_angstrom_from_the_semiconductors": 40, "structure_from_the_learned_potential": {"lattice_angstrom": [[0.0, 4.974, 0.0], [-9.318, 0.0, 0.0], [-0.18, 0.387, 38.934]], "species": ["Zn", "Zn", "Ni", "Ni", "Zn", "Zn", "Ni", "Ni", "Ni", "Ni", "Zn", "Ni", "Zn", "Zn", "Zn", "Al", "N", "Al", "N", "Al", "N", "Al", "N", "N", "Al", "Al", "N", "N", "Al", "Al", "N", "N", "Al", "N", "N", "N", "Al", "Al", "Al", "Al", "N", "Al", "N", "Al", "N", "Al", "N", "Al", "N", "Al", "N", "Al", "N", "Al", "N", "Al", "N", "Al", "N", "Al", "N", "Al", "N", "Al", "N", "Al", "N", "Al", "N", "Al", "N", "Al", "N", "Al", "N", "Al", "N", "Al", "N", "Al", "N", "Al", "N", "Al", "N", "Al", "N", "Al", "N", "Al", "N", "Al", "N", "Al", "N", "Al", "N", "Al", "N", "Al", "Al", "N", "Al", "N", "N", "N", "Al", "Al", "N", "Al", "N", "N", "N", "Al", "Al", "N", "Al", "N", "N", "Al", "Al", "Al", "N", "Zn", "Zn", "Zn", "Zn", "Ni", "Ni", "Ni", "Ni", "Ni", "Zn", "Zn", "Ni", "Ni", "Zn", "Zn", "Ni", "Zn", "Ni", "Zn", "Ni", "Zn", "Ni", "Zn", "Ni", "Zn", "Ni", "Zn", "Ni", "Zn", "Ni", "Zn", "Ni", "Zn", "Ni", "Zn", "Ni", "Zn", "Ni", "Zn"], "cartesian_positions_angstrom": [[-5.188, 0.818, -15.463], [-7.436, 4.569, -15.551], [-0.48, 1.106, -15.433], [-2.847, 4.599, -15.363], [-2.792, 2.095, -15.31], [-0.519, 3.57, -15.32], [-5.058, 3.268, -15.233], [-7.584, 2.176, -15.181], [-8.478, 0.346, -13.531], [-6.146, -0.316, -13.546], [-1.576, 0.482, -13.428], [-3.96, 0.802, -13.43], [-3.611, 3.298, -13.158], [-8.887, 2.736, -13.081], [-6.174, 2.134, -13.083], [-9.279, 4.959, -11.198], [-9.296, 3.09, -11.176], [-6.218, 4.949, -11.175], [-3.13, 3.126, -11.195], [-3.135, 4.996, -11.151], [-6.217, 3.066, -11.211], [-1.559, 2.513, -10.375], [-1.542, 0.615, -10.356], [-7.756, 0.603, -10.294], [-4.666, 2.503, -10.32], [-7.756, 2.49, -10.301], [-4.678, 0.615, -10.288], [-1.555, 3.086, -8.556], [-1.55, 4.983, -8.523], [-7.764, 4.978, -8.49], [-4.663, 3.088, -8.52], [-7.761, 3.085, -8.513], [-4.665, 4.98, -8.487], [-3.1, 0.602, -7.631], [-0.006, 0.601, -7.628], [-6.214, 0.601, -7.61], [-3.102, 2.503, -7.631], [-0.007, 2.502, -7.63], [-6.211, 2.499, -7.612], [-6.212, 0.012, -5.816], [-6.211, 3.089, -5.825], [-3.103, 0.015, -5.827], [-3.105, 3.088, -5.837], [-0.002, 0.013, -5.825], [-0.002, 3.087, -5.836], [-7.765, 2.501, -4.931], [-7.765, 0.602, -4.931], [-4.659, 2.501, -4.931], [-4.659, 0.602, -4.931], [-1.553, 2.501, -4.931], [-1.553, 0.602, -4.931], [-4.659, 0.014, -3.138], [-4.659, 3.089, -3.138], [-1.553, 0.014, -3.138], [-1.553, 3.089, -3.138], [-7.765, 0.014, -3.138], [-7.765, 3.089, -3.138], [-6.212, 2.501, -2.242], [-6.212, 0.602, -2.242], [-3.106, 2.501, -2.242], [-3.106, 0.602, -2.242], [0.0, 2.501, -2.242], [0.0, 0.602, -2.242], [-3.106, 0.014, -0.448], [-3.106, 3.089, -0.448], [0.0, 0.014, -0.448], [0.0, 3.089, -0.448], [-6.212, 0.014, -0.448], [-6.212, 3.089, -0.448], [-4.659, 2.501, 0.448], [-4.659, 0.602, 0.448], [-1.553, 2.501, 0.448], [-1.553, 0.602, 0.448], [-7.765, 2.501, 0.448], [-7.765, 0.602, 0.448], [-1.553, 0.014, 2.242], [-1.553, 3.089, 2.242], [-7.765, 0.014, 2.242], [-7.765, 3.089, 2.242], [-4.659, 0.014, 2.242], [-4.659, 3.089, 2.242], [-3.106, 2.501, 3.138], [-3.106, 0.602, 3.138], [0.0, 2.501, 3.138], [0.0, 0.602, 3.138], [-6.212, 2.501, 3.138], [-6.212, 0.602, 3.138], [0.0, 0.014, 4.931], [0.0, 3.089, 4.931], [-6.212, 0.014, 4.931], [-6.212, 3.089, 4.931], [-3.106, 0.014, 4.931], [-3.106, 3.089, 4.931], [-1.555, 2.501, 5.826], [-1.555, 0.602, 5.835], [-7.764, 2.499, 5.815], [-7.764, 0.603, 5.823], [-4.656, 2.502, 5.828], [-4.658, 0.602, 5.837], [-7.762, 4.986, 7.609], [-1.558, 4.991, 7.629], [-7.764, 3.089, 7.608], [-4.652, 4.993, 7.632], [-1.559, 3.09, 7.629], [-4.652, 3.091, 7.632], [-9.31, 0.601, 8.512], [-9.314, 2.494, 8.486], [-6.215, 2.496, 8.489], [-6.217, 0.603, 8.519], [-3.105, 2.5, 8.527], [-3.104, 0.603, 8.555], [-9.302, 3.094, 10.286], [-6.231, 3.101, 10.293], [-9.304, 4.981, 10.301], [-6.218, 4.99, 10.316], [-3.104, 3.109, 10.359], [-3.104, 5.007, 10.376], [-1.523, 0.62, 11.174], [-4.679, 0.641, 11.178], [-4.693, 2.509, 11.174], [-7.769, 2.46, 11.172], [-1.517, 2.492, 11.184], [-7.766, 0.575, 11.231], [-0.968, 0.476, 13.075], [-7.713, 4.504, 13.084], [-5.146, 0.599, 13.125], [-3.155, 2.951, 13.431], [-0.726, 3.005, 13.462], [-5.555, 3.061, 13.506], [-7.801, 2.034, 13.534], [-9.149, 4.62, 15.178], [-6.592, 0.731, 15.204], [-4.413, 4.436, 15.345], [-2.139, 0.858, 15.343], [-4.373, 1.938, 15.348], [-2.053, 3.339, 15.474], [-6.893, 3.289, 15.468], [-9.16, 2.088, 15.502], [-1.189, 1.846, 17.478], [-1.12, 4.361, 17.426], [-8.183, 3.075, 17.508], [-8.093, 0.574, 17.32], [-3.462, 0.56, 17.388], [-3.504, 3.061, 17.443], [-5.807, 4.3, 17.422], [-5.806, 1.816, 17.384], [-0.195, 0.426, 19.447], [-0.272, 2.91, 19.5], [-7.209, 1.674, 19.447], [-7.222, 4.159, 19.46], [-2.554, 4.179, 19.467], [-2.582, 1.691, 19.492], [-4.928, 2.92, 19.492], [-4.856, 0.428, 19.427], [-8.664, 3.983, 21.475], [-8.587, 1.511, 21.501], [-6.252, 5.227, 21.413], [-6.326, 2.76, 21.596], [-1.664, 2.829, 21.555], [-1.633, 5.302, 21.52], [-3.975, 1.526, 21.515], [-3.966, 3.993, 21.528]]}, "structure_relaxed_in_r2scan": {"lattice_angstrom": [[0.0, 4.974, 0.0], [-9.318, 0.0, 0.0], [-0.171, 0.366, 38.919]], "species": ["Zn", "Zn", "Ni", "Ni", "Zn", "Zn", "Ni", "Ni", "Ni", "Ni", "Zn", "Ni", "Zn", "Zn", "Zn", "Al", "N", "Al", "N", "Al", "N", "Al", "N", "N", "Al", "Al", "N", "N", "Al", "Al", "N", "N", "Al", "N", "N", "N", "Al", "Al", "Al", "Al", "N", "Al", "N", "Al", "N", "Al", "N", "Al", "N", "Al", "N", "Al", "N", "Al", "N", "Al", "N", "Al", "N", "Al", "N", "Al", "N", "Al", "N", "Al", "N", "Al", "N", "Al", "N", "Al", "N", "Al", "N", "Al", "N", "Al", "N", "Al", "N", "Al", "N", "Al", "N", "Al", "N", "Al", "N", "Al", "N", "Al", "N", "Al", "N", "Al", "N", "Al", "N", "Al", "Al", "N", "Al", "N", "N", "N", "Al", "Al", "N", "Al", "N", "N", "N", "Al", "Al", "N", "Al", "N", "N", "Al", "Al", "Al", "N", "Zn", "Zn", "Zn", "Zn", "Ni", "Ni", "Ni", "Ni", "Ni", "Zn", "Zn", "Ni", "Ni", "Zn", "Zn", "Ni", "Zn", "Ni", "Zn", "Ni", "Zn", "Ni", "Zn", "Ni", "Zn", "Ni", "Zn", "Ni", "Zn", "Ni", "Zn", "Ni", "Zn", "Ni", "Zn", "Ni", "Zn", "Ni", "Zn"], "cartesian_positions_angstrom": [[-5.187, 0.822, -15.459], [-7.414, 4.583, -15.542], [-0.455, 1.144, -15.418], [-2.832, 4.608, -15.34], [-2.77, 2.106, -15.298], [-0.494, 3.604, -15.324], [-5.058, 3.271, -15.23], [-7.581, 2.208, -15.184], [-8.416, 0.419, -13.514], [-6.117, -0.339, -13.544], [-1.538, 0.47, -13.439], [-3.937, 0.781, -13.443], [-3.631, 3.278, -13.152], [-8.858, 2.793, -13.082], [-6.188, 2.128, -13.089], [-9.282, 4.967, -11.2], [-9.297, 3.102, -11.171], [-6.219, 4.948, -11.186], [-3.136, 3.14, -11.188], [-3.136, 5.007, -11.164], [-6.219, 3.065, -11.197], [-1.563, 2.52, -10.381], [-1.545, 0.622, -10.35], [-7.757, 0.602, -10.29], [-4.669, 2.505, -10.322], [-7.758, 2.491, -10.304], [-4.679, 0.616, -10.285], [-1.556, 3.086, -8.553], [-1.552, 4.983, -8.53], [-7.765, 4.976, -8.497], [-4.664, 3.088, -8.515], [-7.762, 3.084, -8.508], [-4.664, 4.98, -8.496], [-3.1, 0.602, -7.63], [-0.008, 0.6, -7.628], [-6.214, 0.599, -7.611], [-3.103, 2.503, -7.634], [-0.009, 2.5, -7.633], [-6.211, 2.497, -7.614], [-6.212, 0.011, -5.819], [-6.212, 3.088, -5.824], [-3.104, 0.014, -5.829], [-3.104, 3.088, -5.836], [-0.002, 0.013, -5.828], [-0.002, 3.088, -5.835], [-7.765, 2.501, -4.931], [-7.765, 0.602, -4.931], [-4.659, 2.501, -4.931], [-4.659, 0.602, -4.931], [-1.553, 2.501, -4.931], [-1.553, 0.602, -4.931], [-4.659, 0.014, -3.138], [-4.659, 3.089, -3.138], [-1.553, 0.014, -3.138], [-1.553, 3.089, -3.138], [-7.765, 0.014, -3.138], [-7.765, 3.089, -3.138], [-6.212, 2.501, -2.242], [-6.212, 0.602, -2.242], [-3.106, 2.501, -2.242], [-3.106, 0.602, -2.242], [0.0, 2.501, -2.242], [0.0, 0.602, -2.242], [-3.106, 0.014, -0.448], [-3.106, 3.089, -0.448], [0.0, 0.014, -0.448], [0.0, 3.089, -0.448], [-6.212, 0.014, -0.448], [-6.212, 3.089, -0.448], [-4.659, 2.501, 0.448], [-4.659, 0.602, 0.448], [-1.553, 2.501, 0.448], [-1.553, 0.602, 0.448], [-7.765, 2.501, 0.448], [-7.765, 0.602, 0.448], [-1.553, 0.014, 2.242], [-1.553, 3.089, 2.242], [-7.765, 0.014, 2.242], [-7.765, 3.089, 2.242], [-4.659, 0.014, 2.242], [-4.659, 3.089, 2.242], [-3.106, 2.501, 3.138], [-3.106, 0.602, 3.138], [0.0, 2.501, 3.138], [0.0, 0.602, 3.138], [-6.212, 2.501, 3.138], [-6.212, 0.602, 3.138], [0.0, 0.014, 4.931], [0.0, 3.089, 4.931], [-6.212, 0.014, 4.931], [-6.212, 3.089, 4.931], [-3.106, 0.014, 4.931], [-3.106, 3.089, 4.931], [-1.556, 2.5, 5.828], [-1.555, 0.6, 5.835], [-7.764, 2.498, 5.818], [-7.764, 0.602, 5.823], [-4.656, 2.5, 5.83], [-4.657, 0.6, 5.837], [-7.763, 4.982, 7.612], [-1.56, 4.987, 7.633], [-7.764, 3.085, 7.609], [-4.653, 4.989, 7.636], [-1.562, 3.086, 7.627], [-4.652, 3.087, 7.632], [-9.312, 0.597, 8.506], [-9.317, 2.49, 8.492], [-6.215, 2.492, 8.498], [-6.217, 0.599, 8.514], [-3.105, 2.496, 8.535], [-3.105, 0.599, 8.555], [-9.307, 3.091, 10.279], [-6.232, 3.097, 10.29], [-9.31, 4.978, 10.303], [-6.219, 4.987, 10.318], [-3.105, 3.107, 10.356], [-3.106, 5.005, 10.385], [-1.522, 0.624, 11.174], [-4.685, 0.643, 11.178], [-4.695, 2.508, 11.184], [-7.776, 2.458, 11.176], [-1.518, 2.494, 11.198], [-7.769, 0.574, 11.21], [-0.946, 0.508, 13.085], [-7.74, 4.52, 13.086], [-5.173, 0.578, 13.122], [-3.173, 2.97, 13.44], [-0.733, 3.047, 13.476], [-5.577, 3.035, 13.507], [-7.809, 2.033, 13.532], [-9.137, 4.624, 15.199], [-6.595, 0.753, 15.195], [-4.418, 4.444, 15.337], [-2.144, 0.884, 15.343], [-4.386, 1.943, 15.341], [-2.05, 3.369, 15.468], [-6.908, 3.31, 15.461], [-9.161, 2.086, 15.493], [-1.198, 1.882, 17.469], [-1.127, 4.397, 17.421], [-8.205, 3.106, 17.489], [-8.088, 0.601, 17.323], [-3.476, 0.579, 17.386], [-3.51, 3.079, 17.442], [-5.805, 4.319, 17.409], [-5.813, 1.839, 17.384], [-0.19, 0.441, 19.435], [-0.268, 2.925, 19.494], [-7.203, 1.687, 19.441], [-7.21, 4.166, 19.442], [-2.548, 4.184, 19.467], [-2.572, 1.694, 19.487], [-4.91, 2.926, 19.499], [-4.847, 0.434, 19.422], [-8.637, 3.989, 21.461], [-8.57, 1.513, 21.49], [-6.244, 5.236, 21.4], [-6.31, 2.763, 21.585], [-1.641, 2.825, 21.55], [-1.616, 5.301, 21.514], [-3.958, 1.538, 21.515], [-3.95, 4.002, 21.532]]}}], "notes_on_the_results": {"notes": ["the search could add or remove atoms at the chemical potentials given, as if from a reservoir, and the interface energy includes what that gained; had the two crystals been their only source, with pure elements left over, the same cells would give 2.54 J/m², or less if those elements reacted in turn"]}, "run_times": ["structure search with the learned potential PET-MAD, 4 runs (162 to 221 atoms): 902 to 1,637 s each on 16 vCPUs (AMD EPYC).", "r²SCAN relaxation in our DFT code, 4 runs (162 to 221 atoms): 155 to 569 s each on 16 vCPUs (AMD EPYC, Intel Xeon).", "r²SCAN single point in our DFT code (212 atoms): 1,218 s on 16 vCPUs (AMD EPYC).", "r²SCAN single point in our DFT code, 3 runs (162 to 221 atoms): 208 to 543 s each on 16 vCPUs (Intel Xeon)."]}